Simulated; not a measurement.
{"formula": "SrCN2", "space_group": "Pnma", "property": "point defect", "of": {"defect": "Si on N's site", "site": ["N", "4c", 0.4234, 0.25, 0.3151]}, "method": {"name": "r²SCAN supercell at one k-point, searched from several starting structures in PBEsol, relaxed in VASP, given its energies by single points in our DFT code, corrected for its size, and set against HSE06's band edges", "program": "VASP 6.6.1 for the supercells' structures, with our DFT code for their energies, our DFT code for the band edges and the permittivity, and pydefect 0.10.1 for the correction", "known_error": "Twenty-four acceptors' levels were 0.26 eV from measured ones on average, and mostly too deep; formation energies were 0.5 eV off for Schottky and Frenkel pairs, nearly all in halides, and a like calculation of neutral oxygen vacancies was 0.8 eV off. All those tests but the oxygen vacancies' had VASP's energies for the supercells, and not our DFT code's. The cells weren't relaxed again in our DFT code, which would usually change the energies only slightly. A capture's relaxation and emission peak are more sensitive to that."}, "notes": ["The remaining notes are on the crystal's structure and ground state.", "The gap in r²SCAN is typically 20 to 30% too narrow, by our tests."], "caution": "Some of these results are doubtful; see the notes after them.", "structure": {"cell": {"a": 12.448, "b": 3.966, "c": 5.401}, "sites": [["Sr", "4c", 0.1308, 0.25, 0.1131], ["C", "4c", 0.377, 0.25, 0.1143], ["N", "4c", 0.3274, 0.25, 0.9168], ["N", "4c", 0.4234, 0.25, 0.3151]], "relaxed_in": "r²SCAN", "starting_structure": "a calculated one from the Materials Project"}, "values": {"host_band_gap_eV": 4.84, "stable_charges": null, "transition_levels": [{"charges": "+3/+1", "above_valence_band_eV": null, "below_conduction_band_eV": null}, {"charges": "+1/0", "above_valence_band_eV": null, "below_conduction_band_eV": null}, {"charges": "0/-1", "above_valence_band_eV": 2.55, "below_conduction_band_eV": 2.28}], "formation_energy_with_fermi_level_at_valence_band_top_eV": {"+3": null, "+2": null, "+1": null, "0": 4.3, "-1": 6.85}, "formation_energy_with_fermi_level_in_mid_gap_eV": 4.3, "growth_for_these_energies": {"favours_the_defect": "most", "chemical_potentials_from_elements_at_0_K_eV": {"Si": -1.67, "N": -1.76}, "in_equilibrium_with": ["solid Sr₂C₃ from our own calculations", "solid SrC₆ from the Materials Project", "solid SrSiN₂ from the Materials Project"]}, "unpaired_electrons": {"+3": null, "+1": null, "0": 1, "-1": 0}, "capture_of_a_carrier": {"charge_before": -1, "captures": "hole", "zero_phonon_line_eV": 2.55, "relaxation_energy_eV": 0.79, "mean_phonon_energy_meV": 63, "huang_rhys_factor": 12.6, "classical_barrier_to_nonradiative_capture_eV": 0.97, "emission_peak_if_radiative_eV": 1.76, "emission_width_at_300_K_eV": 0.57}}, "ground_state": {"method": "r²SCAN", "program": "our DFT code", "energy_above_hull_meV_per_atom": 0, "magnetic_order": "none"}, "notes_on_the_results": {"notes": ["Charges from +3 to −1 were calculated, in a supercell of 64 atoms whose images lie 9.6 Å apart. There, at one mean-value k-point, away from Γ, VASP relaxed 17 defect structures with PBEsol, and then, with r²SCAN, the best at each charge that the defect held. A relaxation stops, often at its first step in the second functional, once it is predicted to gain under 4 meV more in the first or 8 meV in the second, and that gain is counted. One that runs out of steps may have up to 50 meV left. The size correction (after Kumagai and Oba) uses a static permittivity of 6.3 to 8.7 by axis. Of two sites it is on the one that is lowest at a charge of −1, by 0.54 eV in PBEsol. Its other charges were started only there, and on another site its levels may differ.", "Aligned by the mean electrostatic potential, HSE06's valence-band top lies 0.51 eV below r²SCAN's, and its conduction-band bottom 0.30 eV above r²SCAN's, whose gap is 4.02 eV with the supercell's settings. Unless it is said below, a deep level stays put while those edges move, so its depth changes by that edge's shift.", "The formation energies and levels are from single points in our DFT code with r²SCAN, at the same k-point, on the structures that VASP relaxed: the perfect cell's and the defect's at charges of +3, +2, +1, 0 and −1. The elements' energies are our DFT code's too, as the chemical potentials are. The structures, the spins, the orbitals that decide which states count and the relaxation that follows a capture are VASP's. So are r²SCAN's own gap and band edges above, and the energy by which the perfect crystal traps a carrier, which therefore compares only roughly with the energies here.", "At a charge of −1, it has 1 C at 1.71 Å, where N had 1 C at 1.23 Å, and lies 0.8 Å off the site, and one N atom has moved 1.2 Å away from the defect's site. At a charge of 0, with one unpaired electron and 81% of the atoms' spin on one Si and one N, it has 1 C at 1.73 Å, where N had 1 C at 1.23 Å, and lies 0.7 Å off the site, and one C atom has moved 1.1 Å away from the defect's site. At a charge of +1, it has 1 C at 1.77 Å and 1 N at 1.86 Å, where N had 1 C at 1.23 Å, and lies 1.3 Å off the site, and one C atom has moved 1.1 Å away from the defect's site. At a charge of +3, it has 2 N at 1.80 Å and 1 C at 1.89 Å, where N had 1 C at 1.23 Å, and lies 1.8 Å off the site, and one C atom has moved 1.1 Å away from the defect's site.", "At a charge of −1 the defect can capture a hole from the valence-band top, which frees 2.55 eV. The atoms then move, by 3.4 amu^½ Å in mass-weighted distance, and give 0.79 eV to phonons, so the emission peaks at 1.76 eV. Of that relaxation, 0.41 eV is the correction for the cell's size, mostly for the ions' polarisation beyond it. The motion and its forces are only those within the cell. By the forces that set off that motion, the phonons' mean energy is 63 meV, and so the Huang–Rhys factor is 13. That makes the band 0.53 eV wide at half its height in the cold, and 0.57 eV at 300 K. The two states' parabolas cross 0.97 eV up, which is the classical barrier to capture without light. Any error in HSE06's gap passes into these energies. Stiff modes rule the phonons' mean energy, so the Huang–Rhys factor is a lower bound. The hole is taken from its band's edge, though by this method it first traps itself in this crystal, by 0.43 eV, which would lower the zero-phonon line by as much. In our tests in GaN, this method's emission peaks were 0.15 to 0.9 eV too low.", "Where this defect's charge is +3, +2 or −1, an atom has left its site, or a carrier lies some way off, so the defect has no clear centre. The size correction's point charge is then put at whichever of several places, among the defect's parts, makes the correction largest. One point charge describes so extended a defect only roughly, so those energies and their levels are less sure.", "N₂ is taken as no richer than at 1000 K and 1 bar, and all else is at 0 K. With the Fermi level near enough to the valence-band top its energy may be below zero, and if so it would form until it had pushed the Fermi level back. The supercell's shape and volume were held, and the strain around this Si reaches its images, so the formation energies may be too high or too low.", "The size correction reaches 2.6 eV, so the energy at a charge of +3 is less sure. No charge more positive than +3 was calculated, though it may reach one, so a level may be missing, and the formation energy too high. Only the nearest neighbours are listed, so longer bonds may be left out. HSE06 often makes so wide a gap too narrow, by a few tenths of an eV or, in the widest, by over 2 eV, so levels may lie further from one edge or both than is given, and one just inside the true gap may be missed. The edges' error also passes into the formation energies of charged states, and of those with a shallow or localised carrier.", "At one or more charges, the potentials at the distant atoms, on which the correction for the supercell's size is aligned, disagree among themselves. So that correction is unusually uncertain there, and the values that it's likeliest to spoil aren't given.", "With two or more holes, this defect may have a lower structure than the search found, since the atoms around it can then bond or move in more ways than were tried. So the values that this is likeliest to change aren't given, and the others are for the structures that were found."]}, "run_times": {"this_property": ["Our DFT code, r²SCAN single point (16 atoms, 40 k-points): 4 s on 4 vCPUs (Intel Xeon 6975P-C).", "Our DFT code, HSE06 single point with band energies (16 atoms, 30 k-points, bands at 4 k-points): 36 s on 16 vCPUs (AMD EPYC).", "Our DFT code, r²SCAN single point with band energies (16 atoms, 72 k-points, bands at 4 k-points): 8 s on 4 vCPUs (AMD EPYC 9R45).", "Our DFT code, r²SCAN DFPT Γ-point phonons, permittivity and Born charges with their ground state (16 atoms, 40 k-points, further k-points of its own for the field's response): 26 s on 16 vCPUs (AMD EPYC).", "pydefect, finite-size charge corrections, 19 runs: 2 to 3 s each on 4 vCPUs, summing to 45 s.", "Our DFT code, r²SCAN single point, 6 runs (64 atoms, 1 k-point): from 32 s (charged cell) to 69 s (spin-polarised, charged cell) on 4 vCPUs (Intel Xeon), summing to 4.5 min.", "Its runs, timed or not, include those on the perfect crystal, and any on an element, but not those behind its hull of competing phases."]}}